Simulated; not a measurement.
{"formula": "C13H13ClN2O2", "space_group": "P2_1", "property": "orbital make-up of the electronic states", "method": {"name": "r²SCAN+rVV10, with Löwdin's projections of the states", "program": "our DFT code", "known_error": "In our tests on 61 crystals, our DFT code and VASP agreed within 0.05 eV on a centre and 1 point on a share nine times in ten, but another choice of orbitals often changes a share by 10 to 60% of itself, and typically moves a centre by 0.1 eV, or by 0.3 for an early metal's d and 0.7 for a metal's p."}, "notes": ["Our DFT code projects the states on free atoms' orbitals, made orthogonal by Löwdin's method, and our own script averages over energy, so counts and shares are approximate.", "A shell's centre is the mean energy of the middle 80% of its filled states, over all its element's atoms, and its marks are the means around their 10% and 90% points. Its count includes its share of the bonds, so a formally empty shell has one too.", "Energies are from the valence-band top, and states are counted down to −12 eV. A shell may have gaps between its marks, so its centre is a mean and needn't be a level. Weight in a distant band can pull a mark far out, and the centre too.", "The shares of the highest filled and the lowest empty state are means over any states that are degenerate with them. Those within 0.3 eV can differ, since a flatter band nearby can outweigh that state.", "The rest of the states lies in shells that aren't named, such as most elements' outer s, or in no orbital, as between the atoms.", "The remaining notes are on the crystal's structure and ground state.", "In a crystal of molecules, the gap in r²SCAN+rVV10 was typically 35 to 45% narrower than by G₀W₀ in our tests."], "caution": "Some of these results are doubtful; see the notes after them.", "values": {"filled_shells": {"C 2p": {"electrons_per_atom": 2.7, "centre_eV": -5.04, "lower_mark_eV": -9.5, "upper_mark_eV": -1.3}, "H 1s": {"electrons_per_atom": 0.6, "centre_eV": -6.12, "lower_mark_eV": -10.1, "upper_mark_eV": -3.5}, "O 2p": {"electrons_per_atom": 4.7, "centre_eV": -2.83, "lower_mark_eV": -7.0, "upper_mark_eV": -0.7}, "N 2p": {"electrons_per_atom": 3.9, "centre_eV": -5.8, "lower_mark_eV": -10.3, "upper_mark_eV": -0.7}, "Cl 3p": {"electrons_per_atom": 5.1, "centre_eV": -3.23, "lower_mark_eV": -6.5, "upper_mark_eV": -1.4}}, "shares_within_0.3_eV_of_the_valence_band_top_percent": {"C 2p": 53, "N 2p": 41, "O 2p": 4, "Cl 3p": 1, "the rest": 1}, "shares_within_0.3_eV_of_the_conduction_band_bottom_percent": {"C 2p": 76, "O 2p": 8, "N 2p": 8, "H 1s": 2, "the rest": 6}, "shares_of_the_highest_filled_state_percent": {"C 2p": 55, "N 2p": 40, "O 2p": 4, "Cl 3p": 1, "the rest": 1}, "shares_of_the_lowest_empty_state_percent": {"C 2p": 74, "N 2p": 10, "O 2p": 8, "H 1s": 3, "the rest": 6}}, "structure": {"cell": {"a": 7.743, "b": 6.848, "c": 11.066, "beta": 93.58}, "sites": [["C", "2a", 0.0505, 0, 0.1796], ["C", "2a", 0.0946, 0.8812, 0.0845], ["C", "2a", 0.0944, 0.9401, 0.2975], ["C", "2a", 0.1831, 0.7073, 0.1071], ["C", "2a", 0.1835, 0.7675, 0.3218], ["C", "2a", 0.2161, 0.9728, 0.7479], ["C", "2a", 0.2291, 0.6502, 0.2259], ["C", "2a", 0.2995, 0.1686, 0.7632], ["C", "2a", 0.3254, 0.4615, 0.2513], ["C", "2a", 0.3384, 0.2783, 0.6644], ["C", "2a", 0.3407, 0.2438, 0.8804], ["C", "2a", 0.4223, 0.4603, 0.6795], ["C", "2a", 0.4254, 0.4178, 0.8922], ["H", "2a", 0.0181, 0.6361, 0.8368], ["H", "2a", 0.0577, 0.9255, -0.0077], ["H", "2a", 0.0779, -0.0171, 0.7621], ["H", "2a", 0.2294, 0.9141, 0.6575], ["H", "2a", 0.2171, 0.613, 0.0338], ["H", "2a", 0.2172, 0.7229, 0.4141], ["H", "2a", 0.274, 0.8705, 0.8146], ["H", "2a", 0.3064, 0.2275, 0.5731], ["H", "2a", 0.3062, 0.1672, 0.9609], ["H", "2a", 0.4274, 0.5301, 0.5015], ["H", "2a", 0.4633, 0.4802, 0.9797], ["H", "2a", 0.4649, 0.1546, 0.1931], ["H", "2a", 0.4722, 0.2026, 0.3945], ["O", "2a", 0.3599, 0.3583, 0.1617], ["O", "2a", 0.3647, 0.4192, 0.3603], ["N", "2a", 0.4631, 0.573, 0.588], ["N", "2a", 0.4658, 0.522, 0.7941], ["Cl", "2a", 0.033, 0.0828, 0.4175]], "relaxed_in": "r²SCAN+rVV10", "starting_structure": "a measured one from the Crystallography Open Database"}, "ground_state": {"method": "r²SCAN+rVV10", "program": "our DFT code", "energy_above_hull_meV_per_atom": 191, "magnetic_order": "none"}, "notes_on_the_results": {"notes": ["What a shell has below the lowest energy that is counted, as in the 2s bands of N, O and F, is left out, so its count can be short. That limit may run through a band here, so the marks and centres of H 1s and N 2p may depend on it."]}, "run_times": {"this_property": ["Our DFT code, r²SCAN+rVV10 single point with density of states (62 atoms, 48 k-points, 280-point k-mesh for the density of states): 2.6 min on 16 vCPUs (AMD EPYC)."]}}